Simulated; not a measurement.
{"formula": "Ta4GeC2Sb", "space_group": "P-6m2", "property": "Mössbauer parameters", "of": {"nucleus": "121Sb"}, "method": {"name": "r²SCAN", "program": "dft", "known_error": "In our tests its isomer shifts missed 16 measured ones by 0.5 mm/s on average, and its quadrupole couplings missed 83 measured ones of various elements, three of them Sb's, by 10% in the median."}, "notes": ["The parameters are for atoms at rest. Velocities are for the γ ray of 37.13 keV. The coupling is eQVzz, for the ground level's tabulated quadrupole moment Q of −543 mb (Stone, IAEA, INDC(NDS)-0833, 2021).", "The isomer shift is against InSb, from the density at the nucleus by a straight line that is fitted to the measured shifts of 16 sites. In our tests that line put InSb itself at +0.47 mm/s, and not at zero. How well it ranks similar crystals hasn't been tested.", "Spin–orbit coupling is left out, which can move the gradients at and beside Ta and Sb. In our tests it moved some heavy elements' by next to nothing, and Bi's in Bi₂Se₃ by over half."], "values": {"sites": {"Sb": {"isomer_shift_mm_per_s": 1.05, "quadrupole_coupling_mm_per_s": 4.01, "Vzz_1e21_V_per_m2": -9.16, "asymmetry": 0, "Vzz_axis": "along c"}}}, "structure": {"cell": {"a": 3.32, "c": 12.532}, "sites": [["Ta", "2g", 0, 0, 0.3284], ["Ta", "2h", "1/3", "2/3", 0.1512], ["Ge", "1a", 0, 0, 0], ["C", "2i", "2/3", "1/3", 0.2416], ["Sb", "1d", "1/3", "2/3", 0.5]], "relaxed_in": "r²SCAN", "starting_structure": "a calculated one from the Open Quantum Materials Database"}, "ground_state": {"method": "r²SCAN", "program": "dft", "energy_above_hull_meV_per_atom": 104, "magnetic_order": "none"}, "notes_on_the_results": {"notes": ["By Löwdin's projections, Sb's valence shell holds 1.54 s and 3.56 p electrons, of which the p orbital along the axis of Vzz holds 1.27 electrons, and the two across it 1.14 each on average. These counts move charge from anions to cations, so they compare only between sites with like neighbours, and to about 0.03 electron. In our tests an imbalance of under 0.2 electron followed the gradient poorly. In a few test crystals an s electron was worth about −19 mm/s of shift, and a p electron +1."]}, "run_times": {"this_property": ["r²SCAN single point with electric field gradients (8 atoms, 4,375 k-points): 20 s on 16 vCPUs (Intel Xeon).", "r²SCAN single point with electric field gradients (8 atoms, 1,805 k-points): 36 s on 4 vCPUs (Intel Xeon).", "r²SCAN single point (8 atoms, 900 k-points): 38 s on 4 vCPUs (Intel Xeon).", "Together these used 10 vCPU-minutes."]}}